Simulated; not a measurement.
{"formula": "Na2BiSnCl8", "space_group": "P2/m", "property": "relaxed structure and formation energy", "method": {"name": "r²SCAN+rVV10", "program": "dft"}, "notes": ["A learned potential took the relaxation's first steps, and DFT finished it. No distortion of lower symmetry was looked for, except any that an order of spins or orbitals brings, so the crystal may be unstable against one.", "The values with spin–orbit coupling rest on a further run, with no atom moved and the spins started along c. All the others leave it out. In our tests on four compounds of Pb, formation energies lay 0.12 eV per atom below measured enthalpies on average without the coupling, and 0.03 below with it.", "The hull is built from a list of measured and predicted phases of these elements, in the same method. Most of those were relaxed by a learned potential and then loosely by DFT, which in a few left the potential's cell as it was.", "Without spin–orbit coupling, which lowers free atoms of Tl, Pb, Bi and Po, the cohesive energy is too high.", "A label such as Cl1 counts that element's sites, in the structure's order.", "The formation energy is relative to bcc Na, rhombohedral Bi, grey Sn and Cl₂ molecules.", "Our list of phases has no other structure of this formula, so none was compared.", "Its gap is called direct or indirect in the zone of the magnetic cell, which is twice as large as the crystal's primitive cell and folds its bands.", "Without spin–orbit coupling, the gap in r²SCAN+rVV10 of a compound of Pb, Bi or Po can be far wider than the real one, as it is in PbTe and Bi₂Te₃.", "r²SCAN+rVV10 can choose the wrong magnetic order, or give one to a crystal that really has none."], "values": {"formation_energy_eV_per_atom": -1.463, "energy_above_hull_meV_per_atom": 82, "cohesive_energy_eV_per_atom": 3.03, "band_gap_eV": 0.43, "gap_is_direct": false, "least_direct_gap_eV": 0.49, "density_g_per_cm3": 3.37, "volume_Å3_per_atom": 26.99, "magnetic_order": "antiferromagnetic", "kind_of_order_is_decided_in_this_method": true, "net_moment_μB_per_formula_unit": 0.0, "formation_energy_with_spin_orbit_eV_per_atom": -1.424, "band_gap_with_spin_orbit_eV": 0.43, "dimensions_of_bonding": 3, "is_polar": false, "nearest_neighbours_Å": {"Sn–Cl": 2.56, "Bi–Cl": 2.66, "Na–Cl": 2.71}, "neighbours": {"Na": "6 Cl (2 at 2.71, 2 at 2.75 and 2 at 2.84 Å) [NaCl₆ octahedron, angles 81 to 97°]", "Bi": "6 Cl (2 at 2.66 and 4 at 2.76 Å) [BiCl₆ octahedron, angles 81 to 99°]", "Sn": "6 Cl (2 at 2.56 and 4 at 2.68 Å) [SnCl₆ octahedron, angles 85 to 95°]", "Cl1": "1 Bi at 2.66 Å and 2 Na at 2.71 Å", "Cl2": "1 Sn at 2.56 Å and 2 Na at 2.75 Å", "Cl3": "1 Sn at 2.68 Å, 1 Bi at 2.76 Å and 1 Na at 2.84 Å"}, "lowest_mixture_of_other_formulas": [{"formula": "NaBiCl4", "space_group": "P-1", "share_of_atoms": 0.375, "formation_energy_eV_per_atom": -1.537, "structure_is_from": "our own calculations"}, {"formula": "Na2SnCl6", "space_group": "P2_1/c", "share_of_atoms": 0.375, "formation_energy_eV_per_atom": -1.663, "structure_is_by_analogy": true}, {"formula": "NaSn2Cl5", "space_group": "Pnnm", "share_of_atoms": 0.167, "formation_energy_eV_per_atom": -1.456, "structure_is_from": "the Materials Project"}, {"formula": "BiCl3", "space_group": "Cmc2_1", "share_of_atoms": 0.083, "formation_energy_eV_per_atom": -1.23, "structure_is_from": "our own calculations"}], "energy_above_that_mixture_meV_per_atom": 82}, "structure": {"cell": {"a": 6.181, "b": 8.138, "c": 6.447, "beta": 92.9}, "sites": [["Na", "2i", 0, 0.2524, 0], ["Bi", "1g", 0.5, 0, 0.5], ["Sn", "1h", 0.5, 0.5, 0.5], ["Cl", "2m", 0.2429, 0, 0.1561], ["Cl", "2n", 0.2533, 0.5, 0.1697], ["Cl", "4o", 0.2635, 0.2569, 0.6523]], "relaxed_in": "r²SCAN+rVV10", "before_relaxation": {"source": "a calculated one from the Alexandria database", "space_group": "P2/m", "cell": {"a": 6.458, "b": 8.315, "c": 6.667, "beta": 94.98}, "sites": [["Na", "2i", 0, 0.2501, 0], ["Bi", "1g", 0.5, 0, 0.5], ["Sn", "1h", 0.5, 0.5, 0.5], ["Cl", "2m", 0.2256, 0, 0.1743], ["Cl", "2n", 0.2253, 0.5, 0.1915], ["Cl", "4o", 0.2904, 0.2551, 0.6623]]}}, "notes_on_the_results": {"notes": ["Through its 6 Cl, Na shares edges with 2 Na, and corners with 4 Bi and 4 Sn. Through its 6 Cl, Bi shares edges with 2 Sn, and corners with 8 Na. Through its 6 Cl, Sn shares edges with 2 Bi, and corners with 8 Na.", "Spin–orbit coupling changes the gap by at most a third, and on average narrows the direct gaps by under a third of the least one, so the bands are taken not to be inverted by it."], "on_the_method": {"known_error": "On compounds with a large volume per atom in our tests, it missed measured formation enthalpies by 0.06 eV per atom and volumes by 1.7% on average. Its competing phases and elements may have used any of our builds. Put on one zero, their energies agreed within 0.13 meV per atom in nine of ten, but about one magnetic run in fifty ended in another state."}}, "run_times": {"relaxation_and_ground_state": ["The learned potential PET-MAD, first guess at the structure, which DFT may not use (12 atoms): 16 s on 4 vCPUs (AMD EPYC).", "r²SCAN+rVV10 single point, 2 runs (12 atoms): 11 s (60 k-points, light settings) and 21 s (36 k-points, spin-polarised) on 4 vCPUs (Intel Xeon).", "r²SCAN+rVV10 single point, 16 runs (spin-polarised): from 4 s (12 atoms, 60 k-points, light settings) to 40 s (24 atoms, 144 k-points) on 16 vCPUs, summing to 3.9 min.", "r²SCAN+rVV10 relaxation (12 atoms, 108 k-points, spin-polarised, 6 steps): 26 s on 16 vCPUs (Intel Xeon).", "r²SCAN+rVV10 single point with band energies, 3 runs (24 atoms, spin-polarised): from 20 s (24 k-points, bands at 13 k-points) to 65 s (144 k-points, bands at 93 k-points) on 16 vCPUs, summing to 2.0 min.", "r²SCAN+rVV10+SOC single point with band energies, 2 runs (24 atoms, 24 k-points): 51 s (bands at 13 k-points) and 64 s (with a search for the band edges over many further k-points) on 16 vCPUs (Intel Xeon).", "Together these used 2.2 vCPU-hours."]}}